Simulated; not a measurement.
{"formula": "Y3Cu2Ag4", "space_group": "C2/m", "property": "electric field gradients and quadrupole couplings", "method": {"name": "r²SCAN", "program": "dft", "known_error": "In our tests on 74 crystals, 83 quadrupole couplings of various elements lay typically 10% from the measured ones, and within 25% four times in five, though small ones can be far off."}, "notes": ["The gradients are for atoms at rest. Vzz is the tensor's principal value of largest size. A coupling is the size of eQVzz/h, for the isotope's tabulated quadrupole moment Q (Stone, IAEA, INDC(NDS)-0833, 2021). A site's number counts its element's sites in the structure's order."], "caution": "Some of these results are doubtful; see the notes after them.", "values": {"sites": {"Y1": {"Vzz_1e21_V_per_m2": 1.64, "asymmetry": 0.21}, "Y2": {"Vzz_1e21_V_per_m2": -1.24, "asymmetry": 0.64}, "Cu": {"Vzz_1e21_V_per_m2": 5.86, "asymmetry": 0.24, "Vzz_axis": "at 88° to its shortest bond (to Ag)", "isotope": "63Cu", "quadrupole_coupling_size_MHz": 31.2, "highest_NQR_line_MHz": 15.7}, "Ag1": {"Vzz_1e21_V_per_m2": 10.4, "asymmetry": 0.23}, "Ag2": {"Vzz_1e21_V_per_m2": -8.51, "asymmetry": 0.94}}}, "structure": {"cell": {"a": 10.584, "b": 4.44, "c": 8.793, "beta": 115.75}, "sites": [["Y", "2a", 0, 0, 0], ["Y", "4i", 0.3201, 0, 0.3556], ["Cu", "4i", 0.4111, 0, 0.739], ["Ag", "4i", 0.03, 0, 0.3633], ["Ag", "4i", 0.2778, 0, 0.9291]], "relaxed_in": "r²SCAN", "starting_structure": "a calculated one from the Alexandria database"}, "ground_state": {"method": "r²SCAN", "program": "dft", "energy_above_hull_meV_per_atom": 65, "magnetic_order": "none"}, "notes_on_the_results": {"notes": ["By Löwdin's projections, Cu's d orbitals hold 9.75 electrons, and dxy + dx²−y² − (dxz + dyz)/2 − dz² is −0.01, with z along the axis of Vzz. These counts move charge from anions to cations, so they compare only between sites with like neighbours, and to about 0.03 electron. A positive imbalance makes Vzz more positive, but uneven p orbitals, which aren't counted, often outweigh it.", "At Y1, Y2, Ag1 and Ag2, a coarser mesh of k-points may change the gradient by up to a quarter, or by 0.04 × 10²¹ V/m² where it is small.", "Where the asymmetry is near 1, Vzz's sign and axis say little."]}, "run_times": {"this_property": ["r²SCAN single point with electric field gradients, 2 runs (9 atoms): 28 s (1,080 k-points) and 50 s (2,304 k-points) on 16 vCPUs (AMD EPYC).", "r²SCAN single point (9 atoms, 480 k-points): 17 s on 16 vCPUs (AMD EPYC).", "Together these used 25 vCPU-minutes."]}}